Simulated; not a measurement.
{"formula": "BaSrRhGe", "space_group": "R3m", "property": "one free layer's structure and bands, and the energy to peel it off the crystal", "method": {"name": "r²SCAN+rVV10", "program": "dft", "known_error": "Layers with moments or a Hubbard U are all but untested against measurement, and in our tests of r²SCAN+rVV10 on others its exfoliation energies lay within the wide scatter of measurements for three crystals and 35% under the one measurement for a fourth, and of gapless layers only graphene has been compared, whose work function it put 0.3 eV too low."}, "notes": ["Energies are for each Å² that the layer has in the crystal.", "The layer is polar, so its work functions are for its lower face and then its upper one, by the heights in its structure.", "The layer's values leave out spin–orbit coupling.", "r²SCAN can give a metal moments that the real one lacks, so the layer's may be false, and so may the bands that it has with them.", "The layer was relaxed with about 14 Å of vacuum between its images, keeping its symmetry, and wasn't tested for distortions or unstable vibrations. Its cell is converged to about 0.3% by its stress, with any steps made between relaxations in fixed cells.", "The space group and the ground state are the bulk crystal's, as are the sizes of the errors in the later notes, though their warnings about the method hold for the layer too."], "caution": "Some of these results are doubtful; see the notes after them.", "structure": {"free_layer": {"layer_group_in_its_standard_setting": "p3m1", "cell": {"a": 4.407, "b": 4.407, "gamma": 120.0}, "columns": ["element", "x", "y", "height_Å", "moment_within_its_sphere_μB"], "atoms": [["Ba", 0.0, 0.0, -1.974, 0.0], ["Sr", 0.0, 0.0, 1.974, 0.03], ["Rh", 0.3333, 0.6667, 0.043, 0.22], ["Ge", 0.6667, 0.3333, 0.114, 0.05]], "relaxed_in": "r²SCAN+rVV10"}, "bulk_crystal": {"cell": {"a": 4.32, "c": 25.632}, "sites": [["Ba", "3a", 0, 0, 0], ["Sr", "3a", 0, 0, 0.1651], ["Rh", "3a", 0, 0, 0.4174], ["Ge", "3a", 0, 0, 0.7531]], "relaxed_in": "r²SCAN+rVV10", "starting_structure": "a calculated one from the Alexandria database"}}, "values": {"exfoliation_energy_meV_per_Å2": 38.5, "exfoliation_energy_meV_per_atom": 155, "layer_band_gap_eV": 0.0, "layer_states_at_fermi_level_per_eV_per_atom": 0.7, "layer_work_function_eV": [2.69, 2.76], "layer_step_in_vacuum_level_eV": 0.07, "layer_magnetic_order": "ferromagnetic", "layer_net_moment_μB_per_formula_unit": 0.43, "layer_thickness_between_outermost_nuclei_Å": 3.95, "layer_strain_when_freed_percent": 2.0, "layer_spacing_in_the_crystal_Å": 8.54, "shortest_contact_between_layers_Å": 4.98}, "ground_state": {"method": "r²SCAN+rVV10", "program": "dft", "energy_above_hull_meV_per_atom": 66, "magnetic_order": "none"}, "notes_on_the_results": {"notes": ["Those differ slightly, which adds to the error of any difference between the runs, and can by itself fail a check.", "Unlike the crystal, the free layer has moments, from a start with parallel spins, which alone was tried.", "The shortest contact between the crystal's layers is Ba–Sr, which may be partly a chemical bond, unlike those in the van der Waals crystals of our tests."]}, "run_times": {"this_property": ["r²SCAN+rVV10 single point, 3 runs (4 atoms, 1,352 k-points): 43 to 65 s each on 4 vCPUs (Intel Xeon), summing to 2.5 min.", "r²SCAN+rVV10 single point (4 atoms, 1,352 k-points): 28 s on 16 vCPUs (Intel Xeon).", "r²SCAN+rVV10 single point, 4 runs (4 atoms, 169 k-points, cell with vacuum): from 33 s to 6.0 min (spin-polarised) on 4 vCPUs (Intel Xeon), summing to 10 min.", "r²SCAN+rVV10 relaxation in a fixed cell, with its SCF unconverged (4 atoms, 169 k-points, spin-polarised, cell with vacuum): 1.9 min on 16 vCPUs (Intel Xeon).", "r²SCAN+rVV10 relaxation in a fixed cell, 3 runs (4 atoms, 169 k-points, spin-polarised, cell with vacuum): from 68 s (4 steps) to 2.0 min (6 steps) on 16 vCPUs, summing to 5.0 min.", "r²SCAN+rVV10 single point with band energies, 2 runs (4 atoms, 169 k-points, spin-polarised, cell with vacuum): 32 s (bands at 59 k-points) and 69 s (bands at 111 k-points) on 16 vCPUs (Intel Xeon).", "Together these used 3.3 vCPU-hours."]}}